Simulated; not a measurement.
{"formula": "Ba3PdBi2", "space_group": "Pnma", "property": "electric field gradients and quadrupole couplings", "method": {"name": "r²SCAN+rVV10", "program": "dft", "known_error": "In our tests on 74 crystals, 83 quadrupole couplings of various elements lay typically 10% from the measured ones, and within 25% four times in five, though small ones can be far off."}, "notes": ["The gradients are for atoms at rest. Vzz is the tensor's principal value of largest size. A coupling is the size of eQVzz/h, for the isotope's tabulated quadrupole moment Q (Stone, IAEA, INDC(NDS)-0833, 2021, and for Bi arXiv:2503.19488). A site's number counts its element's sites in the structure's order. The gradients are calculated with harder PAW data than usual, which can change the gradients at elements other than Bi by about a tenth.", "Spin–orbit coupling is left out, which can move the gradients at and beside Bi. In our tests it moved some heavy elements' by next to nothing, and Bi's in Bi₂Se₃ by over half.", "The remaining notes are on the crystal's structure and ground state.", "The ground state's band edges weren't searched for again with spin–orbit coupling, so its gap with that may be too wide. The ground state's two gaps alone don't show whether spin–orbit coupling has inverted the bands.", "Without spin–orbit coupling, the gap in r²SCAN+rVV10 of a compound of Pb, Bi or Po can be far wider than the real one, as it is in PbTe and Bi₂Te₃.", "With spin–orbit coupling a gap in r²SCAN+rVV10 is usually too narrow, unless the bands are inverted, so it needn't be nearer the real one than the gap without."], "caution": "Some of these results are doubtful; see the notes after them.", "values": {"sites": {"Ba1": {"Vzz_1e21_V_per_m2": 7.42, "asymmetry": 0.27, "isotope": "137Ba", "quadrupole_coupling_size_MHz": 42.3, "highest_NQR_line_MHz": 21.4}, "Ba2": {"Vzz_1e21_V_per_m2": -9.51, "asymmetry": 0.07, "isotope": "137Ba", "quadrupole_coupling_size_MHz": 54.3, "highest_NQR_line_MHz": 27.2}, "Ba3": {"Vzz_1e21_V_per_m2": 11.6, "asymmetry": 0.13, "isotope": "137Ba", "quadrupole_coupling_size_MHz": 66.5, "highest_NQR_line_MHz": 33.3}, "Pd": {"Vzz_1e21_V_per_m2": null}, "Bi1": {"Vzz_1e21_V_per_m2": -27.8, "asymmetry": 0.86, "Vzz_axis": "along b", "isotope": "209Bi", "quadrupole_coupling_size_MHz": 284, "highest_NQR_line_MHz": 44.4}, "Bi2": {"Vzz_1e21_V_per_m2": 29.3, "asymmetry": 0.81, "Vzz_axis": "along b", "isotope": "209Bi", "quadrupole_coupling_size_MHz": 299, "highest_NQR_line_MHz": 47.0}}}, "structure": {"cell": {"a": 13.726, "b": 4.988, "c": 13.078}, "sites": [["Ba", "4c", 0.0543, 0.25, 0.1221], ["Ba", "4c", 0.2281, 0.25, 0.7978], ["Ba", "4c", 0.3854, 0.25, 0.0499], ["Pd", "4c", 0.1208, 0.25, 0.364], ["Bi", "4c", 0.2978, 0.25, 0.4905], ["Bi", "4c", 0.4833, 0.25, 0.8062]], "relaxed_in": "r²SCAN+rVV10", "starting_structure": "a calculated one from the Alexandria database"}, "ground_state": {"method": "r²SCAN+rVV10", "program": "dft", "energy_above_hull_meV_per_atom": 4, "magnetic_order": "none"}, "notes_on_the_results": {"notes": ["In 10²¹ V/m², Vzz comes out as +19.3 (asymmetry 0.08) at Pd. That isn't given as a value, since it's what is left of large parts that cancel, on which our codes have disagreed.", "By Löwdin's projections, Bi1's p orbital along the axis of Vzz holds 1.34 electrons, and the two across it 1.26 each on average; Bi2's p orbital along the axis of Vzz holds 1.20 electrons, and the two across it 1.30 each on average. These counts move charge from anions to cations, so they compare only between sites with like neighbours, and to about 0.03 electron. In our tests an imbalance of under 0.2 electron followed the gradient poorly.", "Where the asymmetry is near 1, Vzz's sign and axis say little."]}, "run_times": {"this_property": ["r²SCAN+rVV10 single point with electric field gradients (24 atoms, 40 k-points, 800 eV cutoff): 55 s on 16 vCPUs (AMD EPYC).", "r²SCAN+rVV10 single point (24 atoms, 40 k-points): 53 s on 16 vCPUs (Intel Xeon).", "Together these used 29 vCPU-minutes."]}}